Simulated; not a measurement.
{"formula": "Gd2AuAl6Si4", "space_group": "R-3m", "property": "magnetic ground state among collinear orders", "method": {"name": "r²SCAN", "program": "dft", "known_error": "On compounds whose moments are Gd's in our tests, it told rightly whether a magnet has a net moment or is an antiferromagnet in 74 of 88, and gave a net moment to 14 of the 68 antiferromagnets. Its competing phases and elements may have used one too. Put on one zero, their energies agreed within 0.13 meV per atom in nine of ten, but about one magnetic run in fifty ended in another state."}, "notes": ["The moments are spins alone, and a site's is that within a sphere whose radius is about 0.4 of its atom's shortest bond.", "The values with spin–orbit coupling rest on a further run, with no atom moved and the spins started along c. All the others leave it out.", "The polarisation is averaged over about 0.1 eV.", "r²SCAN can choose the wrong magnetic order in a metal."], "caution": "Some of these results are doubtful; see the notes after them.", "structure": {"cell": {"a": 4.185, "c": 50.895}, "sites": [["Gd", "6c", 0, 0, 0.4341], ["Au", "3a", 0, 0, 0], ["Al", "6c", 0, 0, 0.051], ["Al", "6c", 0, 0, 0.1851], ["Al", "6c", 0, 0, 0.3172], ["Si", "6c", 0, 0, 0.1354], ["Si", "6c", 0, 0, 0.2668]], "relaxed_in": "r²SCAN", "starting_structure": "a measured one from the Crystallography Open Database"}, "values": {"magnetic_order": "ferromagnetic", "kind_of_order_is_decided_in_this_method": false, "net_moment_μB_per_formula_unit": 14.32, "magnetisation_T": 0.65, "site_moments_μB": {"Gd": 7.08}, "spin_polarisation_at_fermi_level_percent": 11, "with_spin_orbit": {"sizes_of_spin_moments_μB": {"Gd": 7.05}, "net_spin_moment_μB_per_formula_unit": 14.29}, "without_it_on_the_same_k_points": {"sizes_of_spin_moments_μB": {"Gd": 7.08}, "net_spin_moment_μB_per_formula_unit": 14.33}, "list_of_orders": [{"order": "spins opposed in 2/3 of the Gd–Gd pairs at 4.19 Å, none at 6.71 Å and 2/3 at 10.54 Å", "energy_meV_per_magnetic_atom": -0.5}, {"order": "spins opposed in none of the Gd–Gd pairs at 4.19 Å, none at 6.71 Å and all at 10.54 Å", "energy_meV_per_magnetic_atom": -0.4}, {"order": "spins opposed in none of the Gd–Gd pairs at 4.19 Å, all at 6.71 Å and all at 10.54 Å", "energy_meV_per_magnetic_atom": -0.4}, {"order": "parallel spins", "energy_meV_per_magnetic_atom": 0}]}, "ground_state": {"method": "r²SCAN", "program": "dft", "energy_above_hull_meV_per_atom": 0}, "notes_on_the_results": {"notes": ["By their coarse meshes of k-points, the list's energies can be several meV off.", "The magnetic order is undecided, since the lowest states are too close to rank with confidence. One of them has opposed spins and no net moment, and the values are for another.", "This is the lowest state found from nine collinear starts. The list's distances and energies, per Gd, are from rougher runs with fewer k-points, on the structure relaxed from parallel spins. The differences below zero are too small for those runs to tell, and weren't followed up. The list leaves out further states, from +0.1 up."]}}